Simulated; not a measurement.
{"formula": "Tl2SrZrSe4", "space_group": "P2/m", "property": "relaxed structure and formation energy", "method": {"name": "r²SCAN+rVV10", "program": "our DFT code"}, "notes": ["A learned potential took the relaxation's first steps, and DFT finished it. No distortion of lower symmetry was looked for, except any that an order of spins or orbitals brings, so the crystal may be unstable against one.", "The values with spin–orbit coupling rest on a further run, with no atom moved. All the others leave it out. In our tests on six compounds, our DFT code and VASP differed by 0.01 eV per atom on average in the coupling's effect on the formation energy.", "The hull is built from a list of measured and predicted phases of these elements, in the same method. Most of those were relaxed by a learned potential and then loosely by DFT, which in a few left the potential's cell as it was.", "In our tests the cohesive energies of 22 transition metals missed by 0.4 eV per atom on average, and a compound carries its elements' errors in proportion.", "Without spin–orbit coupling, which lowers free atoms of Tl, Pb, Bi and Po, the cohesive energy is too high.", "A label such as Tl1 counts that element's sites, in the structure's order.", "Our list of phases has no other structure of this formula, so none was compared."], "caution": "Some of these results are doubtful; see the notes after them.", "structure": {"cell": {"a": 7.346, "b": 4.104, "c": 7.926, "beta": 106.73}, "sites": [["Tl", "1a", 0, 0, 0], ["Tl", "1e", 0.5, 0.5, 0], ["Sr", "1f", 0, 0.5, 0.5], ["Zr", "1g", 0.5, 0, 0.5], ["Se", "2m", 0.2725, 0, 0.711], ["Se", "2n", 0.2928, 0.5, 0.2974]], "relaxed_in": "r²SCAN+rVV10", "before_relaxation": {"source": "a calculated one from the Alexandria database", "space_group": "P2/m", "cell": {"a": 7.439, "b": 4.161, "c": 8.01, "beta": 106.91}, "sites": [["Tl", "1a", 0, 0, 0], ["Tl", "1e", 0.5, 0.5, 0], ["Sr", "1f", 0, 0.5, 0.5], ["Zr", "1g", 0.5, 0, 0.5], ["Se", "2m", 0.2733, 0, 0.7096], ["Se", "2n", 0.2938, 0.5, 0.2985]]}}, "values": {"formation_energy_eV_per_atom": -1.33, "energy_above_hull_meV_per_atom": 55, "cohesive_energy_eV_per_atom": 4.26, "band_gap_eV": 0.23, "gap_is_direct": true, "least_direct_gap_eV": 0.23, "density_g_per_cm3": 6.56, "volume_Å3_per_atom": 28.61, "magnetic_order": "none", "formation_energy_with_spin_orbit_eV_per_atom": -1.293, "band_gap_with_spin_orbit_eV": 0.2, "least_direct_gap_with_spin_orbit_eV": 0.2, "dimensions_of_bonding": 3, "is_polar": false, "nearest_neighbours_Å": {"Zr–Se": 2.68, "Sr–Se": 3.01, "Tl–Se": 3.15}, "neighbours": {"Tl1": "6 Se (4 at 3.39 and 2 at 3.45 Å) [TlSe₆ octahedron, angles 75 to 105°]", "Tl2": "6 Se (2 at 3.15 and 4 at 3.17 Å) [TlSe₆ octahedron, angles 74 to 106°]", "Sr": "6 Se (4 at 3.01 and 2 at 3.03 Å) [SrSe₆ octahedron, angles 80 to 100°]", "Zr": "6 Se (2 at 2.68 and 4 at 2.77 Å) [ZrSe₆ octahedron, angles 85 to 95°]", "Se1": "1 Zr at 2.68 Å, 2 Sr at 3.01 Å and 3 Tl (2 at 3.17 and 1 at 3.45 Å)", "Se2": "2 Zr at 2.77 Å, 1 Sr at 3.03 Å and 3 Tl (1 at 3.15 and 2 at 3.39 Å)"}, "lowest_mixture_of_other_formulas": [{"formula": "Tl2ZrSe3", "space_group": "P2_1/m", "share_of_atoms": 0.75, "formation_energy_eV_per_atom": -1.051, "structure_is_by_analogy": true}, {"formula": "SrSe", "space_group": "Fm-3m", "share_of_atoms": 0.25, "formation_energy_eV_per_atom": -2.388, "structure_is_from": "the Materials Project"}], "energy_above_that_mixture_meV_per_atom": 55}, "notes_on_the_results": {"notes": ["With a gap as narrow as this crystal's, r²SCAN+rVV10 can put the wrong valley lowest, as it does in Ge.", "Through its 6 Se, Tl1 shares edges with 6 Tl, 4 Sr and 2 Zr, and corners with 6 Zr. Through its 6 Se, Tl2 shares edges with 6 Tl, 2 Sr and 4 Zr, and corners with 6 Sr. Through its 6 Se, Sr shares edges with 6 Tl, 2 Sr and 4 Zr, and corners with 6 Tl. Through its 6 Se, Zr shares edges with 6 Tl, 4 Sr and 2 Zr, and corners with 6 Tl.", "The formation energy is relative to hcp Tl, fcc Sr (ferromagnetic in r²SCAN+rVV10, unlike the real metal; the moments lower that metal by about 8 meV per Sr atom), ω-Zr (lower in r²SCAN+rVV10 than its usual form) and trigonal Se.", "No moments survive from a start with parallel spins.", "The band gap is direct, at the zone-boundary point k = (0, 0, 0.5). Here k is in the reciprocal axes of the conventional cell.", "Spin–orbit coupling changes the gap by at most a third, and on average narrows the direct gaps by under a third of the least one, so the bands are taken not to be inverted by it.", "In r²SCAN+rVV10, a gap as narrow as this crystal's is often half the real one, or less."], "on_the_method": {"known_error": "On compounds with a large volume per atom in our tests, it missed measured formation enthalpies by 0.06 eV per atom and volumes by 1.7% on average. Its competing phases and elements may have used any of our builds. Put on one zero, their energies agreed within 0.13 meV per atom in nine of ten, but about one magnetic run in fifty ended in another state."}}, "run_times": {"relaxation_and_ground_state": ["The learned potential PET-MAD, first guess at the structure, which DFT may not use (8 atoms): 11 s on 4 vCPUs (AMD EPYC).", "Our DFT code, r²SCAN+rVV10 single point, 5 runs (8 atoms): from 9 s (54 k-points, light settings) to 25 s (192 k-points) on 4 vCPUs (Intel Xeon), summing to 74 s.", "Our DFT code, r²SCAN+rVV10 relaxation, 2 runs (8 atoms): 11 s (80 k-points, 6 steps) and 12 s (168 k-points, 2 steps) on 16 vCPUs (Intel Xeon).", "Our DFT code, r²SCAN+rVV10 single point with band energies (8 atoms, 100 k-points, bands at 182 k-points): 10 s on 16 vCPUs (Intel Xeon).", "Our DFT code, r²SCAN+rVV10 single point with band energies (8 atoms, 100 k-points, bands at 18 k-points): 21 s on 4 vCPUs (Intel Xeon).", "Our DFT code, r²SCAN+rVV10+SOC single point with band energies, 2 runs (8 atoms, 54 k-points): 13 s (with a search for the band edges over many further k-points) and 18 s (bands at 13 k-points) on 16 vCPUs (Intel Xeon).", "Together these used 24 vCPU-minutes."]}}